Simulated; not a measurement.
{"formula": "HfTiTe3", "space_group": "P2_1/m", "property": "electric field gradients and quadrupole couplings", "method": {"name": "r²SCAN+rVV10", "program": "dft", "known_error": "In our tests on 74 crystals, none a known magnet or with a U, 83 quadrupole couplings lay typically 10% from the measured ones, but small ones can be far off, and in four salts with nearly degenerate d orbitals Fe's Mössbauer splittings were mostly 1.6 to 3 times too large."}, "notes": ["The gradients are for atoms at rest. Vzz is the tensor's principal value of largest size. A coupling is the size of eQVzz/h, for the isotope's tabulated quadrupole moment Q (Stone, IAEA, INDC(NDS)-0833, 2021). A site's number counts its element's sites in the structure's order.", "Spin–orbit coupling is left out, which can move the gradients at and beside Hf and Te. In our tests it moved some heavy elements' by next to nothing, and Bi's in Bi₂Se₃ by over half.", "The gradients are those of the magnetic state, whose order, uneven filling of the orbitals or slight distortion can give a site a gradient or an asymmetry that the structure's symmetry forbids. Where it makes a site's atoms differ, the largest is given. An NQR line leaves out the hyperfine field of that order, which would split it.", "The remaining notes are on the crystal's structure and ground state.", "r²SCAN+rVV10 can give a metal moments that are too large, or that the real one lacks, and can choose the wrong order."], "caution": "Some of these results are doubtful; see the notes after them.", "values": {"sites": {"Hf": {"Vzz_1e21_V_per_m2": -11.7, "asymmetry": 0.14, "isotope": "177Hf", "quadrupole_coupling_size_MHz": 951, "highest_NQR_line_MHz": 203}, "Ti": {"Vzz_1e21_V_per_m2": -2.82, "asymmetry": 0.46, "Vzz_axis": "at 16° to its shortest bond (to Te)", "isotope": "49Ti", "quadrupole_coupling_size_MHz": 16.8, "highest_NQR_line_MHz": 3.53}, "Te1": {"Vzz_1e21_V_per_m2": -4.44, "asymmetry": 0.19}, "Te2": {"Vzz_1e21_V_per_m2": -8.11, "asymmetry": 0.7}, "Te3": {"Vzz_1e21_V_per_m2": 4.99, "asymmetry": 0.61}}}, "structure": {"cell": {"a": 7.004, "b": 3.907, "c": 9.968, "beta": 104}, "sites": [["Hf", "2e", 0.2249, 0.25, 0.0012], ["Ti", "2e", 0.3792, 0.25, 0.3595], ["Te", "2e", 0.5167, 0.25, 0.8274], ["Te", "2e", 0.7618, 0.25, 0.497], ["Te", "2e", 0.9801, 0.25, 0.19]], "relaxed_in": "r²SCAN+rVV10", "starting_structure": "a calculated one from the Alexandria database"}, "ground_state": {"method": "r²SCAN+rVV10", "program": "dft", "energy_above_hull_meV_per_atom": 31, "magnetic_order": "antiferromagnetic", "kind_of_order_is_decided_in_this_method": false}, "notes_on_the_results": {"notes": ["At Hf, Te1, Te2 and Te3, a coarser mesh of k-points may change the gradient by up to a quarter, or by 0.04 × 10²¹ V/m² where it is small.", "The remaining notes are on the crystal's structure and ground state.", "The magnetic order is undecided, since the lowest states are too close to rank with confidence."]}, "run_times": {"this_property": ["r²SCAN+rVV10 single point with electric field gradients, 2 runs (20 atoms, spin-polarised): 1.8 min (168 k-points) and 2.7 min (390 k-points) on 16 vCPUs (AMD EPYC)."]}}